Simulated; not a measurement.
{"formula": "NiSnCl6", "space_group": "P-31c", "property": "altermagnetism and spin splitting", "method": {"name": "r²SCAN+U+rVV10 (U = 2.4 eV on Ni)", "program": "dft", "known_error": "Its classing of a given order agreed with a second analysis for all 137 antiferromagnets in our tests, so it is as sure as the calculated order and structure."}, "notes": ["In the calculated order, spins are opposed in all of the Ni–Ni pairs at 5.83 Å and in none at 6.15 Å. The real crystal's pattern can be another.", "The values leave out spin–orbit coupling.", "The remaining notes are on the crystal's structure and ground state.", "In our tests on five chlorides and bromides, the gap in r²SCAN with a U was up to 1.5 eV too narrow.", "r²SCAN+U+rVV10 can choose the wrong magnetic order, or give one to a crystal that really has none."], "values": {"is_altermagnet": false, "largest_spin_moment_within_a_sphere_μB": 1.67}, "structure": {"cell": {"a": 6.148, "c": 11.67}, "sites": [["Ni", "2a", 0, 0, 0.25], ["Sn", "2c", "1/3", "2/3", 0.25], ["Cl", "12i", 0.0158, 0.3285, 0.1312]], "relaxed_in": "r²SCAN+U+rVV10 (U = 2.4 eV on Ni)", "starting_structure": "a calculated one, made by putting other elements into a structure from the Materials Project or the Crystallography Open Database and relaxing it with the learned potential PET-OMat"}, "ground_state": {"method": "r²SCAN+U+rVV10", "program": "dft", "energy_above_hull_meV_per_atom": 0, "magnetic_order": "antiferromagnetic"}, "notes_on_the_results": {"notes": ["It isn't an altermagnet, since an inversion takes one spin's atoms to the other's, which makes the two spins' bands the same at every k-point. None of the orders that were searched is one."]}}